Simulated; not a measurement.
{"formula": "La2MgIn2", "space_group": "C2/m", "property": "plasma frequency and Fermi velocity", "method": {"name": "r²SCAN", "program": "The DFT code and BoltzTraP2 26.3.1", "known_error": "In our tests on 28 metals, its plasma frequencies missed the measured ones by 13% in the median and were mostly too high, most of all in the magnets Fe and FeSn, at 1.7 and 2.6 times the measured."}, "notes": ["BoltzTraP2 interpolated the bands from 614 irreducible k-points. The sums over the Fermi surface are at 300 K, without spin–orbit coupling. The plasma frequency is Drude's, unscreened. All electrons are taken to have one mean free path λ, which isn't calculated. Correlations that make electrons heavier are left out.", "These are the figures of the magnetic order that is given, and can change much with that order."], "caution": "The crystal's structure or ground state is in some doubt; see the notes after the results.", "structure": {"cell": {"a": 11.914, "b": 4.954, "c": 11.614, "beta": 117.65}, "sites": [["La", "4i", 0.013, 0, 0.3301], ["La", "4i", 0.178, 0, 0.0888], ["Mg", "4i", 0.2751, 0, 0.6439], ["In", "4i", 0.3625, 0, 0.4283], ["In", "4i", 0.483, 0, 0.1207]], "relaxed_in": "r²SCAN", "starting_structure": "a calculated one from the Alexandria database"}, "values": {"plasma_frequency_eV": 2.09, "rms_fermi_velocity_1e5_m_per_s": 3.06, "resistivity_times_mean_free_path_1e-16_ohm_m2": 38.0, "lowest_plasma_frequency_eV": 1.74, "highest_plasma_frequency_eV": 2.26, "resistivity_times_mean_free_path_along_best_axis_1e-16_ohm_m2": 31.4, "resistivity_times_mean_free_path_along_worst_axis_1e-16_ohm_m2": 49.5, "spin_polarisation_of_current_percent": 7}, "ground_state": {"method": "r²SCAN", "program": "dft", "energy_above_hull_meV_per_atom": 35, "magnetic_order": "ferromagnetic", "kind_of_order_is_decided_in_this_method": false}, "notes_on_the_results": {"notes": ["The plasma frequency is 2.26 eV along b, 2.22 along c and 1.74 normal to the bc plane, with a root mean square of 2.09.", "The resistivity times λ is 31.4 × 10⁻¹⁶ Ω m² along b, 37.0 at 6° from c and 49.5 at 6° from the normal to the bc plane, with a harmonic mean of 38.0.", "The mean plasma frequency is 1.53 eV for the majority spin and 1.42 eV for the minority spin, which add in squares. In these sums the two spins have 0.28 and 0.26 states per eV and atom, with root-mean-square velocities of 3.14 and 2.98 × 10⁵ m/s. With one relaxation time, the current's spin polarisation is 7%, in favour of the majority spin.", "The remaining notes are on the crystal's structure and ground state.", "The crystal's relaxation moved far from the starting structure.", "The magnetic order is undecided, since a rougher run with opposed spins, which are slight within the atomic spheres, ended near or below parallel spins and wasn't followed up. DFT often gives a metal weak moments that the real one lacks, so this one's may not be real."]}, "run_times": {"this_property": ["r²SCAN single point with band energies, 5 runs (10 atoms, 300 k-points, spin-polarised): from 47 s (bands at 82 k-points) to 78 s (bands at 320 k-points) on 16 vCPUs (AMD EPYC), summing to 5.5 min.", "BoltzTraP2, band interpolation and Boltzmann transport, 3 runs (10 atoms): from 4 s (14 bands, 82 irreducible k-points) to 5 s (15 bands, 614 irreducible k-points) on 4 vCPUs (AMD EPYC), summing to 13 s.", "Together these used 89 vCPU-minutes."]}}